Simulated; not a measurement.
{"formula": "HfS2", "space_group": "R-3m", "property": "one free layer's structure and bands, and the energy to peel it off the crystal", "method": {"name": "r²SCAN+rVV10, with HSE06 for the gap that is marked so", "program": "dft", "known_error": "In our tests its exfoliation energies lay within the wide scatter of measurements for three crystals and 35% under the one measurement for a fourth, the gaps of 11 monolayers were on average a fifth narrower than tunnelling spectra give on a substrate (which itself narrows them), and the ionisation energies of three dichalcogenides were within 0.15 eV of the usual values on a substrate, so that with the narrow gaps their affinities came out 0.4 to 0.6 eV too large, while wide-gap BN's ionisation energy was 1.5 eV too small. Those tests were all without HSE06."}, "notes": ["The layer's other figures leave out spin–orbit coupling.", "The shortest contact between the crystal's layers is S–S.", "The layer was relaxed with about 14 Å of vacuum between its images, keeping its symmetry, and wasn't tested for distortions or unstable vibrations. Its cell is converged to about 0.3% by its stress, with any steps made between relaxations in fixed cells.", "The space group and the ground state are the bulk crystal's, as are the sizes of the errors in the later notes, though their warnings about the method hold for the layer too.", "The remaining notes are on the crystal's structure and ground state.", "The gap in r²SCAN+rVV10 is typically 20 to 30% too narrow, by our tests."], "caution": "Some of these results are doubtful; see the notes after them.", "structure": {"free_layer": {"layer_group_in_its_standard_setting": "p-3m1", "cell": {"a": 3.633, "b": 3.633, "gamma": 120.0}, "columns": ["element", "x", "y", "height_Å"], "atoms": [["Hf", 0.0, 0.0, 0.0], ["S", 0.3333, 0.6667, -1.436], ["S", 0.6667, 0.3333, 1.436]], "relaxed_in": "r²SCAN+rVV10"}, "bulk_crystal": {"cell": {"a": 3.633, "c": 18.021}, "sites": [["Hf", "3a", 0, 0, 0], ["S", "6c", 0, 0, 0.2536]], "relaxed_in": "r²SCAN+rVV10", "starting_structure": "a calculated one from the Alexandria database"}}, "values": {"exfoliation_energy_meV_per_Å2": 16.1, "exfoliation_energy_meV_per_atom": 61, "exfoliation_energy_from_a_better_stacking_meV_per_Å2": 17.9, "layer_band_gap_eV": 1.63, "layer_gap_is_direct": false, "layer_least_direct_gap_eV": 2.4, "layer_valence_top_at": "Γ", "layer_conduction_bottom_at": "M", "layer_band_gap_hse06_eV": 2.14, "layer_band_gap_with_spin_orbit_eV": 1.57, "layer_ionisation_energy_eV": 6.71, "layer_electron_affinity_eV": 5.08, "layer_magnetic_order": "none", "layer_thickness_between_outermost_nuclei_Å": 2.87, "layer_strain_when_freed_percent": 0.0, "layer_spacing_in_the_crystal_Å": 6.01, "shortest_contact_between_layers_Å": 3.77}, "ground_state": {"method": "r²SCAN+rVV10", "program": "dft", "energy_above_hull_meV_per_atom": 7, "magnetic_order": "none"}, "notes_on_the_results": {"notes": ["By an estimate from runs of rigid layers, the crystal would gain 1.8 meV/Å² by sliding its layers to another stacking.", "Where the edges lie is less sure than the gap, since other valleys may come close.", "In HSE06, by the DFT code, at the same positions and without spin–orbit coupling, the layer's gap is 2.14 eV, indirect by 0.89 eV. The crystal's gap in HSE06 is 1.78 eV.", "In the DFT code's r²SCAN+rVV10, the layer's gap is 1.57 eV with spin–orbit coupling and 1.63 eV without.", "The remaining notes are on the crystal's structure and ground state.", "The crystal lies 7 meV per atom above another structure of this formula, in space group P-3m1."]}, "run_times": {"this_property": ["r²SCAN+rVV10 single point, 7 runs (3 atoms): from 3 s to 5 s (both of those: 245 k-points) on 4 vCPUs, summing to 28 s.", "r²SCAN+rVV10 relaxation in a fixed cell, 2 runs (3 atoms, 49 k-points, cell with vacuum): 5 s (2 steps) and 6 s (4 steps) on 4 vCPUs (AMD EPYC).", "r²SCAN+rVV10 single point with band energies, 4 runs (3 atoms, 49 k-points, cell with vacuum): from 4 s (bands at 8 k-points) to 14 s (bands at 39 k-points) on 4 vCPUs, summing to 32 s.", "HSE06 single point with band energies, 2 runs (3 atoms): 13 s (98 k-points, bands at 4 k-points, cell with vacuum) and 17 s (256 k-points, bands at 3 k-points) on 16 vCPUs (AMD EPYC).", "r²SCAN+rVV10+SOC single point with band energies (3 atoms, 36 k-points, bands at 10 k-points, cell with vacuum): 6 s on 4 vCPUs (AMD EPYC).", "Together these used 13 vCPU-minutes."]}}